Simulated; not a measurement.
{"defect": "a dangling bond on N, backed by three Ga", "passivant": "H", "place": "1.3 Å into the GaN from interface 2, the N face, (000-1), of GaN under HfO₂", "stack": "HfO₂ on GaN(0001)", "series": ["one dangling bond's passivants (at H168, a dangling bond on N, backed by three Ga) in a stack of HfO₂ on GaN(0001), by the passivant", "H on the dangling bonds in a stack of HfO₂ on GaN(0001)"], "model": "The clean cell has 263 atoms and is 11.5 × 11.5 Å in the plane. It repeats 13 Å of GaN and 10 Å of amorphous HfO₂, with no vacuum. The cell is a periodic stack of 13 Å of GaN(0001), at its own r²SCAN lattice in the plane, and 10 Å of amorphous HfO₂, of about 9.7 g/cm³. The channel's two faces have 14 Ga–O, 12 N–Hf, 3 N–H and 1 Ga–H bonds. The film has just enough oxygen to close every shell. The learned potentials NEP89 and PET-MAD melted the film and cooled it over about 110 ps, with restraints that kept the faces' chosen bonds, the layers and a small dipole, and kept it from crystallising. It was chosen from several such quenches for a clean gap and a weak field in the channel, in r²SCAN. r²SCAN made and undid 12 defects in it, to let it settle, and relaxed its atoms and its period. A real interface has many local structures, and this is only one model.", "method": "Plane-wave PAW DFT in our DFT code, with waves that fade out about a cutoff of 510 eV and end at 561, the one k-point (¼, ¼, ¼) and 0.01 eV of Gaussian smearing. The meta-GGA r²SCAN and the screened hybrid HSE06 each relaxed all the atoms, at a fixed lattice. The learned potential PET-MAD, which knows no charge, relaxed 12 starts of the bare defect and 13 with the passivant, and proposed their forms. Rough neutral single points, and then the relaxed states' orbitals, suggested which charges could be stable with the Fermi level between about -0.7 and 4.8 eV on HSE06's scale below. No charge past ±4 was tried, nor past ±2 in a cell that differs from the clean one only by an O atom or an added H. r²SCAN relaxed the likeliest forms, and any that were built by rule, with the charge +1, 0 or −1 when bare and 0 with the passivant. In each charge that the passivated one held, it also relaxed any new form among the lowest two that another learned potential found from those forms and 32 or more distortions. HSE06 relaxed the lowest of them, and further starts. Each charge's lowest state was then solved again with a free spin and a search for lower electronic states. A charge counts only if it stays at the defect, and its periodic images are removed by this study's own solution of Komsa and Pasquarello's model for layered dielectrics. The single points are only of the charges that HSE06 holds. So small a cell can't show a shallow level. A layer's band edges are calculated apart, in the same functional on a k-mesh, and lined up by the potential at its inner atoms. They are the bulk material's, and lack a thin layer's confinement, though a monolayer's are those of the lone sheet. A crystal's have r²SCAN's shift from spin–orbit coupling, which nothing else has, and a glass's lie in the tails of its bands. No energy has vibrations or temperature.", "known_errors": "Against 10 measured activation energies of H₂'s reaction with dangling bonds and of the H's loss, with zero-point terms, HSE06 was 0.35 eV off on average (16% of their size). That missed our marks, but beat predicting no change between like cases. The others' mean misses were: HISS 0.36 eV (17%), r²SCAN 0.39 eV (18%). At the Si and Ge of a channel, its barriers counted from H₂ in the gas were on average 0.33 eV too low (21%), and its energies to free an H atom 0.48 eV too high (18%). Some of the measured barriers count from H₂ dissolved in the oxide, which could move that first error by 0.1 eV (6%) either way. Those are all in Si, SiGe, SiC or SiO₂, and no other material's, passivant's or step's energy was checked. r²SCAN's anharmonic X–H stretches were on average 2.6% from 12 measured ones, some of them on free surfaces. That failed our check, as it did no better between like cases than predicting no change. Against 10 measured levels of dangling bonds at Si and SiC under SiO₂, HSE06 was 0.58 eV off on average (28% of the gap). That failed our check, as it did no better between like cases than predicting no change. On Si its +1/0 levels were on average 0.31 eV too low (28%), and its 0/−1 levels 0.13 eV too high (12%). On SiC those of a C adatom over a second-layer C, which may not be the measured centre, were 2.01 eV too high (62%). On the hollow site, which was tried afterwards, its +1/0 level was 0.43 eV too low (13%), and its 0/−1 level 0.92 eV too high (28%). Against 46 measured levels of main-group defects in bulk crystals, placed in the middle of such stacks' channels, HSE06 gave a value for 43, and was 0.13 eV off on average (7% of the gap). That missed our marks, but beat predicting no change between like cases. Against 24 measured levels of transition metals placed likewise, HSE06 was 0.18 eV off on average (13% of the gap). That passed our check. Against 9 measured levels in insulators, which are less surely assigned, HSE06 gave a value for 7, and was 0.54 eV off on average (8% of the insulator's calculated gap), mostly too low. That missed our marks, but beat predicting no change between like cases. Against 36 measured valence offsets at insulators, HSE06 was 0.73 eV off on average (36% of their size), mostly too low. That missed our marks, but beat predicting no change between like cases. HSE06's isotropic hyperfine couplings were a median of 22% from 9 measured ones. That missed our marks, but beat predicting no change between like cases. This stack's HSE06 barrier for holes from GaN into amorphous HfO₂, at its (0001) face, is 0.45 eV (75%) over the median of 5 laboratories' measurements, which span 1.1 eV. This stack's HSE06 barrier for holes from GaN into amorphous HfO₂, at its (000-1) face, is 0.71 eV (51%) under one laboratory's measurement. A 4×4 k-mesh moved r²SCAN's formation energies of seven defects by up to 0.03 eV (about 1%) in a stack on Si that is 12 Å wide, and a Si vacancy's by 0.18 eV (about 5%) in one of 11 Å. The search for forms had one round unless the method says two, and it can miss a lower one, above all in a glass. After one round, a harder search put some charge over 0.1 eV lower in r²SCAN in 18 of 70 random defects, by 0.55 eV on average (19% of those formation energies) and up to 1.3. After two, a third round did so in 8 of 50 others, by 0.47 eV on average (23% of those formation energies) and up to 1.0. A state with fewer than two unpaired electrons had our DFT code's light search for lower electronic states, and its standard one lowered none of 180 such states. In 139 defects, VASP's r²SCAN levels on the same structures differed by 0.02 eV on average (0.8% of the first layer's HSE06 gap). In 73 cases drawn at random, a wider search from another seed found a passivated form over 0.1 eV lower in r²SCAN for 21, by up to 3.44 eV (74% of its binding energy). In 69 cases, VASP's r²SCAN binding energy on the same structures differed by 0.03 eV on average (0.5%).", "notes": ["The passivated site is the clean stack's own, which was built round this H.", "In each charge the search preferred forms in which the passivant stays as a cap on that atom. One with other bonds can be lower.", "The lone interstitial: In HSE06's charge +1 it brings the new bonds N13–Ga58 and N73–H264. In HSE06's charge −1 it brings the new bonds Ga55–H264, Ga56–H264 and Ga58–H264.", "With the passivant: No other charge was run, as no form had an orbital at the defect that could take one in that range. This cell can't show a shallow level."], "conventions": "Edges, levels and orbitals count from each functional's own valence edge of GaN, where that layer comes nearest to the bare defect, though a lone interstitial inside that layer counts from the edge at its own place. A built-in field makes that edge vary with depth, which moves any energy that changes the charge. A binding energy is what it takes to remove the passivant, and a reaction energy is negative where passivation gives energy off. An energy at an edge or at mid-gap has the Fermi level there in GaN, and each defect in its lowest held charge. Atoms keep their numbers in the clean stack, added ones follow those, and z runs across the layers. Each near atom is at its periodic image nearest the defect, so a bond may cross the cell's edge. An IAO charge is an atom's charge in our DFT code's intrinsic atomic orbitals.", "band_edges_eV": {"HSE06": {"GaN": {"valence": 0.0, "conduction": 3.21}, "amorphous HfO₂": {"valence": -0.67, "conduction": 4.88}}, "HISS": {"GaN": {"valence": 0.0, "conduction": 4.06}, "amorphous HfO₂": {"valence": -0.82, "conduction": 5.53}}, "TASK": {"GaN": {"valence": 0.0, "conduction": 3.11}, "amorphous HfO₂": {"valence": -0.54, "conduction": 4.77}}, "r²SCAN": {"GaN": {"valence": 0.0, "conduction": 2.36}, "amorphous HfO₂": {"valence": -0.48, "conduction": 3.96}}, "G₀W₀ from HSE06, in the bulk crystal, on HSE06's scale, with no like correction to the defect's levels": {"known_error": "G₀W₀'s edges aren't shown to be better than the hybrids'. It has no vertex terms or vibrations, its gap of Si is 1.41 eV, or 26% over the 1.12 measured at room temperature, and a start from r²SCAN made seven crystals' gaps 6 to 15% narrower.", "GaN": {"valence": -0.8, "conduction": 3.11}}}, "binding_energy_eV": {"against a free H atom": {"with both in charge 0": {"HSE06": 4.6, "HISS": 4.63, "r²SCAN": 4.54}, "at the valence edge": {"HSE06": 4.6, "HISS": 4.63, "r²SCAN": 4.54}, "at mid-gap": {"HSE06": 4.14, "HISS": 4.24, "r²SCAN": 3.98}, "at the conduction edge": {"HSE06": 2.53, "HISS": 2.21, "r²SCAN": 2.8}}, "against interstitial H, as found at one place 5.1 Å into the GaN": {"at the valence edge, where HSE06 gives that the charge +1": {"HSE06": 1.06, "r²SCAN": 1.54}, "at mid-gap, where HSE06 gives that the charge +1": {"HSE06": 2.2, "r²SCAN": 2.17}, "at the conduction edge, where HSE06 gives that the charge −1": {"HSE06": 1.86, "r²SCAN": 2.17}}}, "reaction_energy_at_mid-gap_eV": {"exchanging atoms with H₂ molecules": {"HSE06": -1.87, "HISS": -1.98, "r²SCAN": -1.65}}, "effect on the gap of GaN": {"bare, it has a deep level in the gap; with the passivant, it is neutral across the gap": ["HSE06", "HISS", "r²SCAN"]}, "lowest_held_charges_as_the_Fermi_level_rises_through_that_gap": {"bare": {"HSE06": ["0", "−1"], "HISS": ["0", "−1"], "TASK": ["0", "−1"], "r²SCAN": ["0", "−1"]}, "passivated": {"HSE06": ["0"], "HISS": ["0"], "r²SCAN": ["0"]}}, "charge_transition_levels_eV": {"bare": {"0/−1": {"HSE06": 1.14, "HISS": 1.63, "TASK": 0.57, "r²SCAN": 0.62}}, "passivated": "No deep level was found."}, "agreement_of_the_functionals": {"spread_of_the_binding_energy_at_mid-gap": "0.26 eV, or 6% of HSE06's binding energy", "all_give_the_reaction_with_the_elements_one_sign": true, "all_give_one_effect_on_the_gap": true}, "bare_at_mid-gap_in_HSE06": [{"charge": "−1", "net_spin_moment_mu_B": 0, "atoms": [{"atom": "N15", "bonds_angstrom": {"Ga24": 1.877, "Ga30": 1.887, "Ga16": 1.894}, "bond_angles_degrees": [109.7, 112.3, 114.5], "iao_charge": -0.92, "iao_charge_in_the_clean_stack": -0.82}], "largest_move_of_a_host_atom_angstrom": {"within 5 Å": 0.2, "beyond": 0.07}, "localised_orbitals": [{"eV": 0.43, "spin": "both", "filling": 1.0, "share_on_the_near_atoms": 0.87, "largest_shares": {"N15": 0.58}}], "included_correction_for_periodic_images_eV": 0.07}], "passivated_in_HSE06": [{"charge": "0", "net_spin_moment_mu_B": 0, "atoms": [{"atom": "N15", "bonds_angstrom": {"H168": 1.014, "Ga24": 1.948, "Ga30": 1.959, "Ga16": 1.982}, "bond_angles_degrees": [102.9, 103.5, 107.8, 111.2, 113.1, 117.0], "iao_charge": -0.82, "iao_charge_in_the_clean_stack": -0.82}, {"atom": "H168", "bonds_angstrom": {"N15": 1.014}, "iao_charge": 0.28, "iao_charge_in_the_clean_stack": 0.28}], "distances_across_the_defect_angstrom": {"N15–H168": 1.01}, "largest_move_of_a_host_atom_angstrom": {"within 5 Å": 0.0, "beyond": 0.0}, "included_correction_for_periodic_images_eV": 0.0, "near_atoms_angstrom": {"N15": [-0.05, 0.0, 0.5], "H168": [0.05, 0.0, -0.5], "Ga30": [-0.57, -1.85, 0.9], "Ga24": [-1.34, 1.39, 0.96], "Ga16": [1.76, 0.46, 1.16], "O189": [1.41, -0.94, -1.94], "N1": [2.22, 2.14, 0.36], "O258": [-0.71, -2.07, -2.21], "N5": [3.09, -0.67, 0.29], "N14": [0.87, -3.05, 0.27], "Hf213": [2.73, 0.6, -1.58], "N6": [-3.11, 0.97, 0.26], "Hf188": [-0.1, -0.33, -3.25], "O242": [1.22, 1.22, -2.89], "O208": [-1.83, 0.83, -2.76], "N45": [-0.5, -1.79, 2.9], "N39": [-1.36, 1.31, 2.93], "N31": [1.72, 0.49, 3.06], "Ga60": [-0.08, -0.01, 3.58]}}], "hydrogen's_vibrations_in_r²SCAN": {"charge": "0", "stretches_with_only_that_bond's_atoms_moving_per_cm": [{"bond": "N15–H168", "length_angstrom": 1.017, "with_H": {"harmonic": 3473, "anharmonic_fundamental": 3322}, "with_D": {"harmonic": 2538, "anharmonic_fundamental": 2457}}], "harmonic_modes_of_its_H_with_all_other_atoms_held_per_cm": [842, 924, 3369], "their_zero_point_energy_eV": {"H": 0.318, "D": 0.225}}, "higher_forms_with_the_passivant": {"charge 0": {"r²SCAN": [{"eV_higher": 1.27, "net_spin_moment_mu_B": 0}]}}, "run_times": ["r²SCAN relaxation in our DFT code, 28 runs (263 to 264 atoms): 155 to 1,046 s each on 16 vCPUs (AMD EPYC, Intel Xeon, Intel Xeon 6975P-C).", "search of the defect's forms with the learned potential PET-MAD, 4 runs (262 to 264 atoms): 215 to 352 s each on 16 vCPUs (AMD EPYC).", "r²SCAN single point with a search for lower states in our DFT code, 4 runs (263 to 264 atoms): 182 to 479 s each on 32 vCPUs (AMD EPYC, Intel Xeon).", "r²SCAN rough single points on the proposed forms in our DFT code, 10 runs (262 to 264 atoms): 117 to 428 s each on 16 vCPUs (AMD EPYC, Intel Xeon).", "r²SCAN relaxation in our DFT code, 8 runs (262 to 263 atoms): 13 to 22 s each on one H100.", "r²SCAN single point with a search for lower states in our DFT code, 6 runs (262 to 264 atoms): 17 to 43 s each on one H100.", "HSE06 relaxation in our DFT code (263 atoms): 33 s on one H200.", "HSE06 single point with a search for lower states in our DFT code (263 atoms): 1,140 s on 32 vCPUs (AMD EPYC).", "HSE06 relaxation in our DFT code, 7 runs (262 to 264 atoms): 19 to 39 s each on one H100.", "HSE06 single point with a search for lower states in our DFT code, 6 runs (262 to 264 atoms): 57 to 62 s each on one H100.", "HISS single point with a search for lower states in our DFT code, 3 runs (262 to 263 atoms): 77 to 82 s each on one H100.", "HISS single point with a search for lower states in our DFT code (263 atoms): 1,463 s on 32 vCPUs (AMD EPYC).", "TASK single point with a search for lower states in our DFT code, 2 runs (262 atoms): 18 to 19 s each on one H100.", "TASK single point with a search for lower states in our DFT code (263 atoms): 170 s on 32 vCPUs (AMD EPYC).", "relaxations with a learned potential, and not DFT, 7 runs (263 to 264 atoms): 4 to 13 s each on one shared H100.", "r²SCAN displacements of hydrogen in our DFT code (263 atoms): 1,004 s on 16 vCPUs (Intel Xeon 6975P-C)."]}